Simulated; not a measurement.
{"formula": "CuSeO3·2H2O", "space_group": "P2_12_12_1", "property": "orbital make-up of the electronic states", "method": {"name": "r²SCAN+U (U = 3 eV on Cu), with Löwdin's projections of the states", "program": "our DFT code", "known_error": "In our tests on eleven compounds of Cr to Ni, VASP's U, which acts on other orbitals than our DFT code's, gave the d states 1 to 9 points more of the valence edge, in one made the lowest empty state another band's, and moved the d states' centre up by up to 0.4 eV and the anion's p down by up to 0.6 in the five where those were compared, while another choice of orbitals often changes a share by 10 to 60% of itself."}, "notes": ["Our DFT code projects the states on free atoms' orbitals, made orthogonal by Löwdin's method, and our own script averages over energy, so counts and shares are approximate.", "A shell's centre is the mean energy of the middle 80% of its filled states, over all its element's atoms, and its marks are the means around their 10% and 90% points. Its count includes its share of the bonds, so a formally empty shell has one too.", "What a shell has below the lowest energy that is counted, as in the 2s bands of N, O and F, is left out, so its count can be short.", "Energies are from the valence-band top, and states are counted down to −12 eV. A shell may have gaps between its marks, so its centre is a mean and needn't be a level. Weight in a distant band can pull a mark far out, and the centre too.", "The U lowers the filled states of the shell that it acts on and raises the empty ones, so these figures depend on its size.", "The shares of the highest filled and the lowest empty state are means over any states that are degenerate with them. Those within 0.3 eV can differ, since a flatter band nearby can outweigh that state.", "The rest of the states lies in shells that aren't named, such as most elements' outer s, or in no orbital, as between the atoms. Most metals' empty p shells aren't projected on, so their neighbours' counts and shares take in part of that weight.", "These states are calculated without spin–orbit coupling, which would split Se 4p.", "The remaining notes are on the crystal's structure and ground state.", "In our tests on ten oxides and oxychlorides of divalent Cu, the gap in r²SCAN with a U missed measured ones by 0.4 eV on average, and was from 1.0 too narrow to 0.4 too wide.", "r²SCAN+U can choose the wrong magnetic order, or give one to a crystal that really has none."], "caution": "The crystal's structure or ground state is in some doubt; see the notes after the results.", "values": {"filled_shells": {"Cu 3d": {"electrons_per_atom": 9.2, "centre_eV": -3.06, "lower_mark_eV": -5.3, "upper_mark_eV": -1.1}, "H 1s": {"electrons_per_atom": 0.4, "centre_eV": -7.05, "lower_mark_eV": -8.2, "upper_mark_eV": -4.0}, "Se 4p": {"electrons_per_atom": 2.1, "centre_eV": -4.61, "lower_mark_eV": -6.5, "upper_mark_eV": -0.9}, "O 2p": {"electrons_per_atom": 5.0, "centre_eV": -3.31, "lower_mark_eV": -7.2, "upper_mark_eV": -0.6}}, "shares_within_0.3_eV_of_the_valence_band_top_percent": {"O 2p": 74, "Cu 3d": 14, "Se 4p": 4, "H 1s": 1, "the rest": 7}, "shares_within_0.3_eV_of_the_conduction_band_bottom_percent": {"Cu 3d": 68, "O 2p": 25, "Se 4p": 1, "the rest": 5}, "shares_of_the_highest_filled_state_percent": {"O 2p": 77, "Cu 3d": 16, "Se 4p": 2, "the rest": 5}, "shares_of_the_lowest_empty_state_percent": {"Cu 3d": 69, "O 2p": 23, "Se 4p": 2, "the rest": 6}}, "structure": {"cell": {"a": 6.616, "b": 7.384, "c": 9.128}, "sites": [["Cu", "4a", 0.2244, 0.0379, 0.0991], ["H", "4a", 0.0098, 0.4484, 0.1566], ["H", "4a", 0.0673, 0.647, 0.1797], ["H", "4a", 0.1189, 0.3158, 0.9446], ["H", "4a", 0.1926, 0.6244, 0.5419], ["Se", "4a", 0.0191, 0.7918, 0.86], ["O", "4a", -0.002, 0.9792, 0.9695], ["O", "4a", 0.019, 0.8923, 0.6902], ["O", "4a", 0.048, 0.0632, 0.3122], ["O", "4a", 0.1861, 0.2956, 0.0411], ["O", "4a", 0.2256, 0.2187, 0.6397]], "relaxed_in": "r²SCAN+U (U = 3 eV on Cu)", "starting_structure": "a measured one from the Crystallography Open Database"}, "ground_state": {"method": "r²SCAN+U", "program": "our DFT code", "energy_above_hull_meV_per_atom": 0, "magnetic_order": "antiferromagnetic"}, "notes_on_the_results": {"notes": ["The remaining notes are on the crystal's structure and ground state.", "The electrons with a U may settle in several states, and this is the lowest that a search found in this cell."]}, "run_times": {"this_property": ["Our DFT code, r²SCAN+U single point with density of states (44 atoms, 48 k-points, 432-point k-mesh for the density of states, spin-polarised): 10 min on 16 vCPUs (AMD EPYC)."]}}